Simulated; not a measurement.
{"formula": "C5H5Br2N3", "space_group": "Pbcn", "property": "band gap", "method": {"name": "HSE06, without phonons or spin–orbit coupling, but for the values that name the coupling", "program": "dft", "known_error": ""}, "notes": ["HSE06's band edges were sought on its k-mesh, at points where the ground state's bands lie at or near their edges, and where its own levels pointed to a narrower gap. So a place that symmetry doesn't fix is usually taken from those bands, and is only rough.", "Coordinates of k are in the reciprocal axes of the conventional cell."], "values": {"band_gap_eV": 3.64, "gap_type": "indirect", "valence_top_at": "near k = (0, 0, 0.24)", "conduction_bottom_at": "near k = (0, 0, 0.45)", "least_direct_gap_eV": 3.68, "least_direct_gap_at": "near k = (0, 0, 0.43)", "band_gap_with_spin_orbit_eV": 3.64}, "structure": {"cell": {"a": 12.134, "b": 11.79, "c": 4.843}, "sites": [["C", "4c", 0, 0.1524, 0.25], ["C", "8d", 0.0662, 0.3306, 0.0746], ["C", "8d", 0.0706, 0.2118, 0.0787], ["H", "4c", 0, 0.0606, 0.25], ["H", "8d", 0.0969, 0.4734, 0.8601], ["H", "8d", 0.1696, 0.3571, 0.7497], ["N", "4c", 0, 0.3867, 0.25], ["N", "8d", 0.1295, 0.3961, 0.9059], ["Br", "8d", 0.1696, 0.1339, 0.8417]], "relaxed_in": "r²SCAN+rVV10", "starting_structure": "a measured one from the Crystallography Open Database"}, "ground_state": {"method": "r²SCAN+rVV10", "program": "dft", "energy_above_hull_meV_per_atom": 231, "band_gap_eV": 2.88, "magnetic_order": "none"}, "notes_on_the_results": {"notes": ["At their nearest, the two edges' k-points lie 0.28 Å⁻¹ apart.", "Spin–orbit coupling doesn't change the gap in r²SCAN on this structure, and so is taken not to change HSE06's."]}, "run_times": {"this_property": ["HSE06 single point with band energies (60 atoms, 12 k-points, bands at 7 k-points): 61 s on 32 vCPUs (Intel Xeon).", "r²SCAN single point (60 atoms, 12 k-points): 26 s on 4 vCPUs (Intel Xeon).", "r²SCAN single point (60 atoms, 72 k-points): 30 s on 16 vCPUs (Intel Xeon).", "r²SCAN single point with band energies, 3 runs (60 atoms, 12 k-points): from 10 s (bands at 22 k-points) to 15 s (bands at 52 k-points) on 16 vCPUs, summing to 38 s.", "r²SCAN+SOC single point with band energies (60 atoms, 12 k-points, with a search for the band edges over many further k-points): 44 s on 16 vCPUs (Intel Xeon).", "Together these used 64 vCPU-minutes.", "Of these, the runs added for a study of the band edges with spin–orbit coupling (methods run: r²SCAN, r²SCAN+SOC) used 32 vCPU-minutes.", "A calculation may also rest on runs that weren't added for it."]}}